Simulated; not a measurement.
{"series": "Ions by the loss of Me from GeMeₙ(NMe2), in the gas", "what_changes": "the number of Me ligands, n", "about": "These values are gathered from the members' own records, and the series may have further members that aren't given here. A pair of members is compared in the methods that have both. The methods disagree on it if two put it in opposite orders, each by more than any stated margin, and it's otherwise too close to tell if one is within that margin. Signs are counted likewise. A percentage is null where the mean size is within the margin. Agreement between methods doesn't show that they're right.", "quantities": [{"quantity": "the threshold at 0 K of dissociative attachment, with the electron on what is lost, in eV", "methods_and_checks": ["A threshold is the least energy that an electron has to bring for the parts at rest, with no barrier or resonance calculated, and a negative one means that the step gives out energy. Single points in PySCF, in a triple-zeta basis with diffuse functions (quadruple zeta for CCSD(T)), on ωB97X-D3(BJ) structures, with a shared spin–orbit shift and, unless the value is vertical, zero-point energy. A member may never have been made. Each ion has the lowest form that any start reached. Other isomers weren't searched for, and may lie lower. Thresholds of attachment aren't checked against measurements."], "members": [{"member": "e⁻ + GeMe(NMe2) → Ge(NMe2) + CH3⁻", "ωB97M-V": 2.67, "PBE0-D3(BJ)": 2.72, "r²SCAN-D4": 2.63, "B2GP-PLYP-D3(BJ)": 2.7, "CCSD(T)": 2.67}, {"member": "e⁻ + GeMe2(NMe2) → GeMe(NMe2) + CH3⁻", "ωB97M-V": 1.38, "PBE0-D3(BJ)": 1.6, "r²SCAN-D4": 1.56, "B2GP-PLYP-D3(BJ)": 1.47, "CCSD(T)": 1.38}, {"member": "e⁻ + GeMe3(NMe2) → GeMe2(NMe2) + CH3⁻", "ωB97M-V": 3.24, "PBE0-D3(BJ)": 3.24, "r²SCAN-D4": 3.09, "B2GP-PLYP-D3(BJ)": 3.29, "CCSD(T)": 3.28}], "agreement": {"margin": 0.05, "all methods": {"on_each_member's_sign": {"agree": 3, "disagree": 0}, "on_each_pair's_order": {"agree": 3, "disagree": 0}}, "PBE0-D3(BJ) against ωB97M-V": {"on_each_member's_sign": {"agree": 3, "disagree": 0}, "on_each_pair's_order": {"agree": 3, "disagree": 0}, "mean_difference": 0.09, "mean_absolute_difference_as_percent_of_the_mean_size": 3.7, "mean_absolute_difference_in_changes_between_members_as_percent_of_their_mean_size": 11.8}, "r²SCAN-D4 against ωB97M-V": {"on_each_member's_sign": {"agree": 3, "disagree": 0}, "on_each_pair's_order": {"agree": 3, "disagree": 0}, "mean_difference": -0.00333, "mean_absolute_difference_as_percent_of_the_mean_size": 5.1, "mean_absolute_difference_in_changes_between_members_as_percent_of_their_mean_size": 17.7}, "B2GP-PLYP-D3(BJ) against ωB97M-V": {"on_each_member's_sign": {"agree": 3, "disagree": 0}, "on_each_pair's_order": {"agree": 3, "disagree": 0}, "mean_difference": 0.0567, "mean_absolute_difference_as_percent_of_the_mean_size": 2.3, "mean_absolute_difference_in_changes_between_members_as_percent_of_their_mean_size": 3.2}, "CCSD(T) against ωB97M-V": {"on_each_member's_sign": {"agree": 3, "disagree": 0}, "on_each_pair's_order": {"agree": 3, "disagree": 0}, "mean_difference": 0.0133, "mean_absolute_difference_as_percent_of_the_mean_size": 0.5, "mean_absolute_difference_in_changes_between_members_as_percent_of_their_mean_size": 2.2}}}, {"quantity": "the threshold at 0 K of dissociative ionisation, in eV", "methods_and_checks": ["A threshold is the least energy that an electron has to bring for the parts at rest, with no barrier or resonance calculated, and a negative one means that the step gives out energy. Single points in PySCF, in a triple-zeta basis with diffuse functions (quadruple zeta for CCSD(T)), on ωB97X-D3(BJ) structures, with a shared spin–orbit shift and, unless the value is vertical, zero-point energy. A member may never have been made. Each ion has the lowest form that any start reached. Other isomers weren't searched for, and may lie lower. The check that follows covers only the members that are marked as within it. On 16 measured thresholds of dissociative ionisation (of halomethanes, three hydrides and three carbonyls), ωB97M-V is off by a mean of 0.25 eV (2.1%), which passes the limit of 3% that was set beforehand, as do its trends."], "members": [{"member": "e⁻ + GeMe(NMe2) → Ge(NMe2)⁺ + CH3 + 2 e⁻", "ωB97M-V": 9.12, "PBE0-D3(BJ)": 9.15, "r²SCAN-D4": 9.07, "B2GP-PLYP-D3(BJ)": 9.04, "CCSD(T)": 9.16}, {"member": "e⁻ + GeMe2(NMe2) → GeMe(NMe2)⁺ + CH3 + 2 e⁻", "ωB97M-V": 9.29, "PBE0-D3(BJ)": 9.25, "r²SCAN-D4": 9.13, "B2GP-PLYP-D3(BJ)": 9.19, "CCSD(T)": 9.31}, {"member": "e⁻ + GeMe3(NMe2) → GeMe2(NMe2)⁺ + CH3 + 2 e⁻", "ωB97M-V": 8.98, "PBE0-D3(BJ)": 8.88, "r²SCAN-D4": 8.75, "B2GP-PLYP-D3(BJ)": 8.87, "CCSD(T)": 9.0}], "agreement": {"margin": 0.05, "all methods": {"on_each_member's_sign": {"agree": 3, "disagree": 0}, "on_each_pair's_order": {"agree": 3, "disagree": 0}}, "PBE0-D3(BJ) against ωB97M-V": {"on_each_member's_sign": {"agree": 3, "disagree": 0}, "on_each_pair's_order": {"agree": 3, "disagree": 0}, "mean_difference": -0.0367, "mean_absolute_difference_as_percent_of_the_mean_size": 0.6, "mean_absolute_difference_in_changes_between_members_as_percent_of_their_mean_size": 41.9}, "r²SCAN-D4 against ωB97M-V": {"on_each_member's_sign": {"agree": 3, "disagree": 0}, "on_each_pair's_order": {"agree": 3, "disagree": 0}, "mean_difference": -0.147, "mean_absolute_difference_as_percent_of_the_mean_size": 1.6, "mean_absolute_difference_in_changes_between_members_as_percent_of_their_mean_size": 58.1}, "B2GP-PLYP-D3(BJ) against ωB97M-V": {"on_each_member's_sign": {"agree": 3, "disagree": 0}, "on_each_pair's_order": {"agree": 3, "disagree": 0}, "mean_difference": -0.0967, "mean_absolute_difference_as_percent_of_the_mean_size": 1.1, "mean_absolute_difference_in_changes_between_members_as_percent_of_their_mean_size": 9.7}, "CCSD(T) against ωB97M-V": {"on_each_member's_sign": {"agree": 3, "disagree": 0}, "on_each_pair's_order": {"agree": 3, "disagree": 0}, "mean_difference": 0.0267, "mean_absolute_difference_as_percent_of_the_mean_size": 0.3, "mean_absolute_difference_in_changes_between_members_as_percent_of_their_mean_size": 6.5}}}, {"quantity": "the threshold at 0 K of dissociative attachment, with the electron on what remains, in eV", "methods_and_checks": ["A threshold is the least energy that an electron has to bring for the parts at rest, with no barrier or resonance calculated, and a negative one means that the step gives out energy. Single points in PySCF, in a triple-zeta basis with diffuse functions (quadruple zeta for CCSD(T)), on ωB97X-D3(BJ) structures, with a shared spin–orbit shift and, unless the value is vertical, zero-point energy. A member may never have been made. Each ion has the lowest form that any start reached. Other isomers weren't searched for, and may lie lower. Thresholds of attachment aren't checked against measurements."], "members": [{"member": "e⁻ + GeMe(NMe2) → Ge(NMe2)⁻ + CH3", "note": "The singlet of Ge(NMe2)⁻ lies too close to its triplet to be sure of its spin.", "ωB97M-V": 2.45, "PBE0-D3(BJ)": 2.26, "r²SCAN-D4": 2.05, "B2GP-PLYP-D3(BJ)": 2.4, "CCSD(T)": 2.4}, {"member": "e⁻ + GeMe2(NMe2) → GeMe(NMe2)⁻ + CH3", "ωB97M-V": 1.39, "PBE0-D3(BJ)": 1.39, "r²SCAN-D4": 1.23, "B2GP-PLYP-D3(BJ)": 1.4, "CCSD(T)": 1.36}, {"member": "e⁻ + GeMe3(NMe2) → GeMe2(NMe2)⁻ + CH3", "ωB97M-V": 1.97, "PBE0-D3(BJ)": 2.0, "r²SCAN-D4": 1.78, "B2GP-PLYP-D3(BJ)": 2.0, "CCSD(T)": 2.0}], "agreement": {"margin": 0.05, "all methods": {"on_each_member's_sign": {"agree": 3, "disagree": 0}, "on_each_pair's_order": {"agree": 3, "disagree": 0}}, "PBE0-D3(BJ) against ωB97M-V": {"on_each_member's_sign": {"agree": 3, "disagree": 0}, "on_each_pair's_order": {"agree": 3, "disagree": 0}, "mean_difference": -0.0533, "mean_absolute_difference_as_percent_of_the_mean_size": 3.8, "mean_absolute_difference_in_changes_between_members_as_percent_of_their_mean_size": 20.8}, "r²SCAN-D4 against ωB97M-V": {"on_each_member's_sign": {"agree": 3, "disagree": 0}, "on_each_pair's_order": {"agree": 3, "disagree": 0}, "mean_difference": -0.25, "mean_absolute_difference_as_percent_of_the_mean_size": 12.9, "mean_absolute_difference_in_changes_between_members_as_percent_of_their_mean_size": 22.6}, "B2GP-PLYP-D3(BJ) against ωB97M-V": {"on_each_member's_sign": {"agree": 3, "disagree": 0}, "on_each_pair's_order": {"agree": 3, "disagree": 0}, "mean_difference": -0.00333, "mean_absolute_difference_as_percent_of_the_mean_size": 1.5, "mean_absolute_difference_in_changes_between_members_as_percent_of_their_mean_size": 7.5}, "CCSD(T) against ωB97M-V": {"on_each_member's_sign": {"agree": 3, "disagree": 0}, "on_each_pair's_order": {"agree": 3, "disagree": 0}, "mean_difference": -0.0167, "mean_absolute_difference_as_percent_of_the_mean_size": 1.9, "mean_absolute_difference_in_changes_between_members_as_percent_of_their_mean_size": 7.5}}}]}